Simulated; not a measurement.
{"formula": "BaAu2Zn2In", "space_group": "P-3m1", "property": "orbital make-up of the electronic states", "method": {"name": "r²SCAN, with Löwdin's projections of the states", "program": "our DFT code", "known_error": "In our tests on 61 crystals, our DFT code and VASP agreed within 0.05 eV on a centre and 1 point on a share nine times in ten, but another choice of orbitals often changes a share by 10 to 60% of itself, and typically moves a centre by 0.1 eV, or by 0.3 for an early metal's d and 0.7 for a metal's p."}, "notes": ["Our DFT code projects the states on free atoms' orbitals, made orthogonal by Löwdin's method, and our own script averages over energy, so counts and shares are approximate.", "A shell's centre is the mean energy of the middle 80% of its filled states, over all its element's atoms, and its marks are the means around their 10% and 90% points. Its count includes its share of the bonds, so a formally empty shell has one too.", "In our tests against measurement (in arXiv:1505.05245 and arXiv:2007.11150), r²SCAN put the d states of Zn and Cd 1.6 to 3.2 eV too high.", "Energies are from the Fermi level, and states are counted down to −12 eV, or −17 for Ba 5p, Zn 3d, In 5s and In 5p. A shell may have gaps between its marks, so its centre is a mean and needn't be a level. Weight in a distant band can pull a mark far out, and the centre too.", "Densities of states are of both spins, and are converged to about 5%, except beside narrow peaks and in dips. Those at the Fermi level are averaged over about 0.1 eV, so beside a steep edge they take in its tail.", "The rest of the states lies in shells that aren't named, such as most elements' outer s, or in no orbital, as between the atoms. Most metals' empty p shells aren't projected on, so their neighbours' counts and shares take in part of that weight.", "The empty d shell of Ba is projected on for the shares, and not for the counts.", "The d shell of Ba is wide enough to take in part of the neighbours' states, so its weight at the Fermi level can be too high.", "These states are calculated without spin–orbit coupling, which would split Au 5d, Ba 5p and In 5p."], "structure": {"cell": {"a": 4.517, "c": 7.824}, "sites": [["Ba", "1a", 0, 0, 0], ["Au", "2d", "1/3", "2/3", 0.3094], ["Zn", "2d", "1/3", "2/3", 0.6868], ["In", "1b", 0, 0, 0.5]], "relaxed_in": "r²SCAN", "starting_structure": "a calculated one from the Alexandria database"}, "values": {"filled_shells": {"Ba 5p": {"electrons_per_atom": 6.0, "centre_eV": -13.9, "lower_mark_eV": -14.1, "upper_mark_eV": -13.8}, "Au 5d": {"electrons_per_atom": 9.7, "centre_eV": -4.86, "lower_mark_eV": -6.2, "upper_mark_eV": -4.0}, "Zn 3d": {"electrons_per_atom": 10.0, "centre_eV": -7.58, "lower_mark_eV": -7.8, "upper_mark_eV": -6.9}, "In 5s": {"electrons_per_atom": 1.6, "centre_eV": -5.6, "lower_mark_eV": -9.0, "upper_mark_eV": -1.5}, "In 5p": {"electrons_per_atom": 2.9, "centre_eV": -3.46, "lower_mark_eV": -7.6, "upper_mark_eV": -0.4}}, "states_at_the_fermi_level_per_eV_per_atom": 0.41, "mean_states_per_eV_per_atom_in_ranges_from_the_fermi_level": {"−1.5 to 0 eV": 0.34, "−0.3 to 0 eV": 0.44, "0 to 0.3 eV": 0.36, "0 to 1.5 eV": 0.4}, "shares_at_the_fermi_level_percent": {"Ba 5d": 30, "In 5p": 26, "Au 5d": 6, "In 5s": 2, "Zn 3d": 1, "the rest": 35}, "states_at_the_fermi_level_per_eV_per_atom_of_its_element": {"Ba 5d": 0.74, "Au 5d": 0.073, "Zn 3d": 0.008, "In 5s": 0.055, "In 5p": 0.65}}, "ground_state": {"method": "r²SCAN", "program": "our DFT code", "energy_above_hull_meV_per_atom": 70, "magnetic_order": "none"}, "notes_on_the_results": {"notes": ["Within 1.5 eV of the Fermi level the density of states, per eV and atom and averaged over about 0.1 eV, is highest (0.47) at +0.35 eV. Within 1.5 eV of the Fermi level it is lowest (0.25) at −1.30 eV."]}, "run_times": {"this_property": ["Our DFT code, r²SCAN single point with density of states, 2 runs (6 atoms, 405 k-points, 2,601-point k-mesh for the density of states): 13 to 14 s each on 16 vCPUs (AMD EPYC).", "Of these, the runs added for the analysis of the shells (methods run: r²SCAN) used 3.5 vCPU-minutes.", "Of these, the runs added for the analysis of the Fermi level (methods run: r²SCAN) used 3.7 vCPU-minutes.", "A calculation may also rest on runs that weren't added for it."]}}